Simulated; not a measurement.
{"formula": "Ba2V2O7", "space_group": "P-1", "property": "vacancy", "of": {"defect": "V vacancy", "site": ["V", "2i", 0.2126, 0.947, 0.3433], "charge": 0}, "method": {"name": "r²SCAN supercell, relaxed in a fixed cell", "program": "dft", "known_error": "In 25 pure metals the vacancy's energy was 0.3 eV from the measured one on average and up to 1.1 eV off, and five vacancies other than O's in compounds with a gap were 0.2 to 1.1 eV too low; no alloy or metallic compound was checked, and of magnetic compounds only two oxides, whose O vacancies were 0.3 and 0.9 eV too high."}, "notes": ["It is in a supercell of 66 atoms that repeats every 10.3 Å.", "In the compound the chemical potential of V is at most its element's, and wherever it is lower, the vacancy costs less by as much.", "Only the neutral defect was calculated, though in a crystal with a gap a charged one may cost less.", "An element's sites are numbered in the order in which the structure lists them.", "The remaining notes are on the crystal's structure and ground state.", "A crystal with this formula and space group has been made, but this one began from another, predicted structure, and needn't have the same arrangement of atoms.", "In our tests on thirteen oxides of pentavalent V, the gap in r²SCAN was from 13% narrower than the measured one to 30% wider, and more often wider."], "caution": "The crystal's structure or ground state is in some doubt; see the notes after the results.", "values": {"formation_energy_with_its_atom_put_in_its_element_eV": 10.78, "the_same_with_no_atom_moved_eV": 16.6, "element_as": "bcc V (space group Im-3m)", "change_of_net_moment_muB": 1.0}, "structure": {"cell": {"a": 7.105, "b": 7.378, "c": 7.632, "alpha": 89.06, "beta": 63.13, "gamma": 84.05}, "sites": [["Ba", "2i", 0.1986, 0.4334, 0.2257], ["Ba", "2i", 0.2591, 0.8558, 0.8059], ["V", "2i", 0.2126, 0.947, 0.3433], ["V", "2i", 0.3324, 0.339, 0.7347], ["O", "2i", 0.0357, 0.8978, 0.6071], ["O", "2i", 0.1516, 0.2315, 0.9286], ["O", "2i", 0.2174, 0.4335, 0.5983], ["O", "2i", 0.2221, 0.7986, 0.1799], ["O", "2i", 0.3699, 0.1104, 0.2334], ["O", "2i", 0.3984, 0.5082, 0.8406], ["O", "2i", 0.4453, 0.8187, 0.4017]], "relaxed_in": "r²SCAN", "starting_structure": "a guess, made by putting other elements into another crystal's structure, and relaxing or resizing it with learned potentials"}, "ground_state": {"method": "r²SCAN", "program": "dft", "energy_above_hull_meV_per_atom": 48, "magnetic_order": "none"}, "notes_on_the_results": {"notes": ["Of the sites that DFT relaxed, the cheapest is V1.", "Relaxing moves the nearest atoms: 4 O by between 1.31 Å inwards and 0.60 Å outwards. That counts only the distance from the site, and the whole move is up to 2.40 Å. The distances that shorten by 0.4 Å or more, to under 3.6 Å, are 2 Ba–O from 3.26 to 2.78 Å, 1 O–O from 3.28 to 1.33 Å, 1 O–O from 2.98 to 1.35 Å, 1 Ba–O from 4.01 to 3.13 Å, 1 Ba–O from 3.62 to 3.14 Å, 2 Ba–O from 4.24 to 3.47 Å and 12 more, which may include new bonds. Further out, 2 O move by 0.7 to 1.0 Å.", "The crystal's gap in r²SCAN is 3.18 eV, and the vacancy leaves 1.0 electrons in it, about 0.8 eV above the valence band, and 1.0 empty states in it, about 2.6 eV above the valence band.", "One Ba lies 7.3 Å away, about as far as the supercell reaches, yet its bond to one O, which is 7.0 Å from the defect, goes from 3.03 to 3.20 Å. So the distortion may be that of the defect and its copies together, and a lone one's may differ. A learned potential (PET-OMat) gave DFT its first guesses. It also pushed the atoms around this vacancy to look for other minima, and the lowest that it reached in that way led DFT to a higher form. 20 further starting structures for DFT had a new bond or two between the vacancy's anions, or one anion moved into the empty site. One of the second kind gave the lowest form. Also relaxed: V1 from its first guess, 0.41 eV higher (its largest move is O's 1.37 Å and its shortest new contact is O–O at 1.30 Å); V1 from a pushed guess, 0.43 eV higher (its largest move is O's 1.70 Å and its shortest new contact is O–O at 1.29 Å); V1 from a starting structure with an anion in the empty site, 0.55 eV higher (its largest move is O's 1.70 Å, its shortest new contact is O–O at 1.33 Å and its highest filled level lies about 0.7 eV above the valence band); V1 from the undistorted crystal, 0.63 eV higher; V2 from the undistorted crystal, 0.75 eV higher; V1 from a starting structure with an anion in the empty site, 0.77 eV higher; V1 from a starting structure with bonded anions, 0.80 eV higher; V2 from a pushed guess, 0.92 eV higher; V1 from a starting structure with bonded anions, 1.04 eV higher; V2 from its first guess, 1.06 eV higher; V2 from a starting structure with bonded anions, 1.88 eV higher; V2 from a starting structure with bonded anions, 1.96 eV higher; and 2 more.", "The remaining notes are on the crystal's structure and ground state.", "The crystal lies 48 meV per atom above another structure of this formula, one from the Materials Project in space group P-1 too but with its atoms arranged differently."]}, "run_times": {"this_property": ["The learned potential PET-OMat, relaxations of a supercell with a vacancy (65 atoms, 2 defect positions): 4.7 min on 16 vCPUs (AMD EPYC).", "r²SCAN relaxation in a fixed cell, 53 runs (8 k-points): from 50 s (65 atoms, 10 steps) to 5.0 min (65 atoms, spin-polarised, 11 steps) on 16 vCPUs, summing to 1.9 h.", "r²SCAN single point, 56 runs: from 11 s (22 atoms, 81 k-points) to 2.2 min (65 atoms, 8 k-points, spin-polarised) on 16 vCPUs, summing to 52 min.", "r²SCAN single point (22 atoms, 24 k-points): 23 s on 4 vCPUs (Intel Xeon).", "Together these used 45 vCPU-hours.", "Its runs, timed or not, include those on the perfect crystal, but not any shared ones behind its element's energy."]}}